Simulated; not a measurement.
{"formula": "Nb3Br8", "space_group": "R-3m", "property": "relaxed structure and ground state", "method": {"name": "r²SCAN0", "program": "dft", "in_general": "The crystal is relaxed with density functional theory in a plane-wave PAW code, using r²SCAN0, a hybrid of r²SCAN with a quarter of exact exchange, with spin. DFT starts from a learned potential's guess (PET-MAD or PET-OMat) where that lies near the starting structure, and from the starting structure too where the guess goes far. A few collinear magnetic orders are tried wherever a moment survives, and the relaxation keeps the starting symmetry unless such an order lowers it. All this is at 0 K, for perfectly ordered crystals, without zero-point energy, spin–orbit coupling, a Hubbard U or long-range dispersion forces. Here r²SCAN relaxes each crystal first and searches its magnetic orders. r²SCAN0 then relaxes it again on a coarser k-mesh, and its energy is corrected to the usual mesh by the change that r²SCAN shows between the two. In HSE06, where we tested it, that leaves an error of about 2 meV per atom in an insulator, and up to 20 in a metal. Where both functionals give a crystal no moments and a gap of over 0.15 eV, and r²SCAN shows that the coarser mesh displaces its structure, that is corrected in the same way."}, "structure": {"cell": {"a": 7.091, "c": 40.882}, "sites": [["Nb", "18h", 0.1329, 0.8671, 0.4151], ["Br", "6c", 0, 0, 0.2173], ["Br", "6c", 0, 0, 0.3668], ["Br", "18h", 0.1644, 0.8356, 0.953], ["Br", "18h", 0.1651, 0.8349, 0.542]], "relaxed_in": "r²SCAN0", "starting_structure": "a measured one from the Crystallography Open Database", "before_relaxation": {"space_group": "R-3m", "cell": {"a": 7.08, "c": 38.975}, "sites": [["Nb", "18h", 0.1357, 0.8643, 0.4159], ["Br", "6c", 0, 0, 0.2152], ["Br", "6c", 0, 0, 0.3648], ["Br", "18h", 0.163, 0.837, 0.9545], ["Br", "18h", 0.1663, 0.8337, 0.5398]]}}, "values": {"volume_Å3_per_atom": 26.97, "density_g_per_cm3": 5.14, "formation_energy_eV_per_atom": -1.231, "band_gap_eV": 2.17, "least_direct_gap_eV": 2.21, "magnetic_order": "antiferromagnetic", "net_spin_moment_μB_per_formula_unit": 0.0, "largest_atomic_spin_moment_μB": 0.19}, "measured": ["Measured at an unlisted temperature: a = 7.080 Å and c = 38.975 Å (Journal of the Less-Common Metals 11, 31, 1966; COD 1539108). The relaxed volume is 5.2% larger. In the measured cell, the relaxed fractional coordinates put every atom within 0.09 Å of its measured place."], "notes_on_the_results": {"notes": ["Relaxed Nb₃Br₈: space group R-3m, 22 atoms in the primitive cell, 26.97 Å³ per atom, 5.14 g/cm³", "Neighbours: Nb has 6 Br (3 at 2.56, 2 at 2.70 and 1 at 2.83 Å) and 2 Nb at 2.83 Å [NbBr₆ octahedron, uneven bonds, angles 79 to 112°]. Br1 has 3 Nb at 2.83 Å. Br2 has 3 Nb at 2.56 Å. Br3 has 2 Nb at 2.70 Å (104° apart). Br4 has 2 Nb at 2.56 Å (67° apart).", "The strongest bonds, judged by their lengths, form layers, and the shortest contact between those is Br–Br at 3.89 Å.", "Formation energy: −1.231 eV per atom, from bcc Nb (space group Im-3m) and solid Br₂ (space group Cmce).", "Magnetism: antiferromagnetic, with no net moment. Spins are parallel out to 6.18 Å, and opposed in all of the Nb–Nb pairs at 6.74 Å and in none at 7.09 Å. The spins form alternating (001) layers, 6.7 to 6.9 Å apart. The moments within atomic spheres, whose radii are about 0.4 of each atom's shortest bond and so grow with it, are Nb ±0.19 μB. r²SCAN searched the magnetic orders from 17 collinear starts, and its best with opposed spins was then relaxed in r²SCAN0, as were parallel spins. In r²SCAN0 it lies 3.5 meV per Nb below them. In r²SCAN itself, the best order with opposed spins lies 7.3 meV per Nb below parallel spins.", "r²SCAN had relaxed the crystal to 27.15 Å³ per atom.", "Band gap (r²SCAN0): 2.17 eV, indirect, from the zone-boundary point k = (0, 0, 1.5) to the zone-boundary point k = (0.5, 0, 0.5). The least direct gap is 2.21 eV, at a point near k = (0.31, 0.35, 1). On this structure r²SCAN's gap is 0.60 eV, from the zone-boundary point k = (0, 0, 1.5) to the zone-boundary point k = (0, 0.5, 1), and its least direct gap is 0.66 eV. Here k is in the reciprocal axes of the conventional cell."]}, "run_times": {"this_calculation": ["r²SCAN single point, 8 runs (22 atoms): from 7 s (25 k-points, light settings) to 15 s (25 k-points, spin-polarised, light settings) on 4 vCPUs (AMD EPYC), summing to 94 s.", "r²SCAN single point, 17 runs (spin-polarised): from 8 s (22 atoms, 25 k-points, light settings) to 30 s (44 atoms, 18 k-points, light settings) on 16 vCPUs, summing to 4.3 min.", "r²SCAN relaxation, 3 runs (22 atoms, spin-polarised): from 18 s (81 k-points, 2 steps) to 25 s (81 k-points, 5 steps) on 16 vCPUs (AMD EPYC), summing to 66 s.", "r²SCAN0 single point, 3 runs (22 atoms, 16 k-points, spin-polarised): 40 s to 2.4 min each on 16 vCPUs, summing to 4.2 min.", "PBEsol+U single point, 2 runs (22 atoms, 4 k-points, spin-polarised): 7 s each on 4 vCPUs (AMD EPYC).", "r²SCAN0 single point, with its SCF unconverged, 4 runs (22 atoms, 16 k-points, spin-polarised): 74 s to 3.1 min each on 16 vCPUs, summing to 9.1 min.", "r²SCAN0 relaxation, 2 runs (22 atoms, 16 k-points, spin-polarised): 2.5 min (5 steps) and 3.1 min (7 steps) on 16 vCPUs (AMD EPYC).", "r²SCAN single point with band energies, 2 runs (22 atoms, 81 k-points, spin-polarised): 36 s (bands at 48 k-points) and 69 s (bands at 50 k-points) on 16 vCPUs.", "r²SCAN0 single point with band energies (22 atoms, 16 k-points, bands at 4 k-points, spin-polarised): 2.5 min on 16 vCPUs (AMD EPYC).", "Together these used 7.7 vCPU-hours."]}}